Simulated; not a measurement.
{"formula": "Ca4LuO(BO3)3", "space_group": "Cm", "property": "relaxed structure and formation energy", "method": {"name": "r²SCAN", "program": "dft", "known_error": "On oxides and halides in our tests, it missed measured formation enthalpies by 0.07 eV per atom and volumes by 1% on average. Its competing phases and elements may have used any of our builds. Put on one zero, their energies agreed within 0.13 meV per atom in nine of ten, but about one magnetic run in fifty ended in another state."}, "notes": ["A learned potential took the relaxation's first steps, and DFT finished it. No distortion of lower symmetry was looked for, except any that an order of spins or orbitals brings, so the crystal may be unstable against one.", "The hull is built from a list of measured and predicted phases of these elements, in the same method. Most of those were relaxed by a learned potential and then loosely by DFT, which in a few left the potential's cell as it was.", "A label such as Ca1 counts that element's sites, in the structure's order.", "Our list of phases has no other structure of this formula, so none was compared.", "The gap in r²SCAN is typically 20 to 30% too narrow, by our tests."], "values": {"formation_energy_eV_per_atom": -3.226, "energy_above_hull_meV_per_atom": 7, "cohesive_energy_eV_per_atom": 6.54, "band_gap_eV": 5.12, "gap_is_direct": true, "least_direct_gap_eV": 5.12, "density_g_per_cm3": 3.99, "volume_Å3_per_atom": 12.19, "magnetic_order": "none", "dimensions_of_bonding": 3, "is_polar": true, "nearest_neighbours_Å": {"B–O": 1.37, "Lu–O": 2.19, "Ca–O": 2.3}, "neighbours": {"Ca1": "6 O (1 at 2.30, 3 at 2.34 and 2 at 2.35 Å) [CaO₆ octahedron, angles 80 to 103°]", "Ca2": "7 O at 2.33 to 2.76 Å [1 more O at 2.96 Å]", "Lu": "6 O at 2.19 to 2.34 Å [LuO₆ octahedron, angles 78 to 105°]", "B1 and B2": "3 O at 1.37 to 1.39 Å", "O1": "2 Lu at 2.19 and 2.20 Å and 2 Ca at 2.35 Å", "O2": "1 B at 1.38 Å and 2 Lu at 2.27 and 2.34 Å", "O3 and O4": "1 B at 1.37 Å and 3 Ca at 2.30 to 2.41 Å", "O5": "1 B at 1.37 Å and 4 Ca at 2.34 to 2.76 Å", "O6": "1 B at 1.39 Å, 1 Lu at 2.29 Å and 2 Ca at 2.34 and 2.35 Å"}, "shortest_distances_of_other_pairs_Å": {"Ca–B": 2.75, "Ca–Ca": 3.49, "Lu–Lu": 3.49, "Ca–Lu": 3.77}, "lowest_mixture_of_other_formulas": [{"formula": "Ca3(BO3)2", "space_group": "R-3c", "share_of_atoms": 0.611, "formation_energy_eV_per_atom": -3.146, "structure_is_from": "the Materials Project"}, {"formula": "CaLuO(BO3)", "space_group": "Pnma", "share_of_atoms": 0.389, "formation_energy_eV_per_atom": -3.372, "structure_is_by_analogy": true}], "energy_above_that_mixture_meV_per_atom": 7}, "structure": {"cell": {"a": 8.043, "b": 15.949, "c": 3.487, "beta": 101.05}, "sites": [["Ca", "4b", 0, 0.1116, 0], ["Ca", "4b", 0.1177, 0.3172, 0.3208], ["Lu", "2a", 0.3632, 0, 0.6772], ["B", "2a", 0.7293, 0, 0.3715], ["B", "4b", 0.306, 0.1935, 0.752], ["O", "2a", 0.1943, 0, 0.1], ["O", "2a", 0.5545, 0, 0.2754], ["O", "4b", 0.146, 0.1745, 0.5559], ["O", "4b", 0.3158, 0.4253, 0.4194], ["O", "4b", 0.3318, 0.2677, 0.9531], ["O", "4b", 0.4395, 0.1386, 0.7441]], "relaxed_in": "r²SCAN", "before_relaxation": {"source": "a calculated one from the Open Quantum Materials Database", "space_group": "Cm", "cell": {"a": 8.022, "b": 15.901, "c": 3.464, "beta": 100.78}, "sites": [["Ca", "4b", 0, 0.1114, 0], ["Ca", "4b", 0.1162, 0.3186, 0.3227], ["Lu", "2a", 0.3633, 0, 0.6798], ["B", "2a", 0.7295, 0, 0.3735], ["B", "4b", 0.3028, 0.1944, 0.7513], ["O", "2a", 0.1953, 0, 0.1041], ["O", "2a", 0.5535, 0, 0.276], ["O", "4b", 0.1424, 0.1756, 0.552], ["O", "4b", 0.3164, 0.425, 0.4221], ["O", "4b", 0.3279, 0.2693, 0.9517], ["O", "4b", 0.4363, 0.1383, 0.7468]]}}, "notes_on_the_results": {"notes": ["Through its 6 O, Ca1 shares edges with 5 Ca, and corners with 2 Ca (Ca–O–Ca 98 to 127°), 2 Lu and 5 B. Through its 7 O, Ca2 shares edges with 5 Ca and 2 B, and corners with 5 Ca, 2 Lu and 3 B. Through its 6 O, Lu shares edges with 2 Lu, and corners with 8 Ca and 4 B. Through its 3 O, B1 shares corners with 6 Ca and 2 Lu. Through its 3 O, B2 shares edges with 2 Ca, and corners with 5 Ca and 1 Lu.", "The formation energy is relative to fcc Ca, hcp Lu (ferromagnetic in r²SCAN, unlike the real metal; the moments lower that metal by about 25 meV per Lu atom), α-rhombohedral B and O₂ molecules.", "The relaxed crystal is itself among the listed phases, one built by analogy with a form of Ca₄ErB₃O₁₀.", "No moments survive from a start with parallel spins.", "The band gap is direct, at Γ."]}, "run_times": {"relaxation_and_ground_state": ["The learned potential PET-MAD, first guess at the structure, which DFT may not use (18 atoms): 13 s on 4 vCPUs (AMD EPYC).", "r²SCAN single point (18 atoms, 48 k-points, spin-polarised): 24 s on 4 vCPUs (AMD EPYC).", "r²SCAN single point (18 atoms, 192 k-points): 14 s on 16 vCPUs (AMD EPYC).", "r²SCAN relaxation (18 atoms, 48 k-points, 5 steps): 10 s on 16 vCPUs (AMD EPYC).", "r²SCAN single point with band energies (18 atoms, 48 k-points, bands at 97 k-points): 22 s on 16 vCPUs (AMD EPYC).", "r²SCAN single point with band energies (18 atoms, 48 k-points, bands at 5 k-points): 16 s on 4 vCPUs (AMD EPYC).", "Together these used 16 vCPU-minutes."]}}